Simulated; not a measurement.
{"formula": "Pd2Cu5Ag2", "space_group": "C2/m", "property": "plasma frequency and Fermi velocity", "method": {"name": "r²SCAN", "program": "The DFT code and BoltzTraP2 26.3.1", "known_error": "In our tests on 28 metals, its plasma frequencies missed the measured ones by 13% in the median and were mostly too high, most of all in the magnets Fe and FeSn, at 1.7 and 2.6 times the measured."}, "notes": ["BoltzTraP2 interpolated the bands from 3350 irreducible k-points. The sums over the Fermi surface are at 300 K, without spin–orbit coupling. The plasma frequency is Drude's, unscreened. All electrons are taken to have one mean free path λ, which isn't calculated. Correlations that make electrons heavier are left out."], "values": {"plasma_frequency_eV": 6.29, "rms_fermi_velocity_1e5_m_per_s": 8.56, "resistivity_times_mean_free_path_1e-16_ohm_m2": 11.2, "lowest_plasma_frequency_eV": 5.77, "highest_plasma_frequency_eV": 6.6, "resistivity_times_mean_free_path_along_best_axis_1e-16_ohm_m2": 10.5, "resistivity_times_mean_free_path_along_worst_axis_1e-16_ohm_m2": 12.9}, "structure": {"cell": {"a": 11.205, "b": 3.86, "c": 5.942, "beta": 108.6}, "sites": [["Pd", "4i", 0.4373, 0, 0.681], ["Cu", "2a", 0, 0, 0], ["Cu", "4i", 0.218, 0, 0.3154], ["Cu", "4i", 0.3344, 0, 0.0062], ["Ag", "4i", 0.1191, 0, 0.6741]], "relaxed_in": "r²SCAN", "starting_structure": "a calculated one from the Alexandria database"}, "ground_state": {"method": "r²SCAN", "program": "dft", "energy_above_hull_meV_per_atom": 64, "magnetic_order": "none"}, "notes_on_the_results": {"notes": ["The plasma frequency is 6.60 eV at 14° from the normal to the bc plane, 6.47 along b and 5.77 at 14° from c, with a root mean square of 6.29. On their own k-mesh, these sums have 0.28 states per eV and atom at the Fermi level.", "The resistivity times λ is 10.5 × 10⁻¹⁶ Ω m² along b, 10.6 at 14° from the normal to the bc plane and 12.9 at 14° from c, with a harmonic mean of 11.2."]}, "run_times": {"this_property": ["r²SCAN single point with band energies, 11 runs (9 atoms, 360 k-points): from 8 s (bands at 186 k-points) to 49 s (bands at 657 k-points) on 16 vCPUs, summing to 2.8 min.", "BoltzTraP2, band interpolation and Boltzmann transport, 3 runs (9 atoms, 5 bands): from 11 s (186 irreducible k-points) to 16 s (1,313 irreducible k-points) on 4 vCPUs (AMD EPYC), summing to 39 s.", "BoltzTraP2, band interpolation and Boltzmann transport (9 atoms, 5 bands, 3,350 irreducible k-points): 55 s on 32 vCPUs (AMD EPYC).", "Together these used 76 vCPU-minutes."]}}